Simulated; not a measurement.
{"formula": "Ba3PdPt", "space_group": "C2/m", "property": "electric field gradients and quadrupole couplings", "method": {"name": "r²SCAN", "program": "our DFT code", "known_error": "These runs use's own PAW data, which differ from the ground state's."}, "notes": ["The gradients are for atoms at rest. Vzz is the tensor's principal value of largest size. A coupling is the size of eQVzz/h, for the isotope's tabulated quadrupole moment Q (Stone, IAEA, INDC(NDS)-0833, 2021). A site's number counts its element's sites in the structure's order.", "Spin–orbit coupling is left out, which can move the gradients at and beside Pt. In our tests it moved some heavy elements' by next to nothing, and Bi's in Bi₂Se₃ by over half.", "We haven't compared a gradient at Pt with measurement, so the known error doesn't cover it."], "caution": "Some of these results are doubtful; see the notes after them.", "values": {"sites": {"Ba1": {"Vzz_1e21_V_per_m2": 10.6, "asymmetry": 0.19, "isotope": "137Ba", "quadrupole_coupling_size_MHz": 60.7, "highest_NQR_line_MHz": 30.6}, "Ba2": {"Vzz_1e21_V_per_m2": 5.65, "asymmetry": 0.04, "isotope": "137Ba", "quadrupole_coupling_size_MHz": 32.3, "highest_NQR_line_MHz": 16.1}, "Ba3": {"Vzz_1e21_V_per_m2": -3.94, "asymmetry": 0.89, "isotope": "137Ba", "quadrupole_coupling_size_MHz": 22.5, "highest_NQR_line_MHz": 12.6}, "Pd": {"Vzz_1e21_V_per_m2": -7.6, "asymmetry": 0.67, "isotope": "105Pd", "quadrupole_coupling_size_MHz": 121, "highest_NQR_line_MHz": 33.9}, "Pt": {"Vzz_1e21_V_per_m2": -1.75, "asymmetry": 0.54, "Vzz_axis": "along b"}}}, "structure": {"cell": {"a": 15.154, "b": 4.461, "c": 11.74, "beta": 102.19}, "sites": [["Ba", "4i", 0.114, 0, 0.2378], ["Ba", "4i", 0.1285, 0, 0.5887], ["Ba", "4i", 0.361, 0, 0.0983], ["Pd", "4i", 0.4843, 0, 0.6134], ["Pt", "4i", 0.2603, 0, 0.8324]], "relaxed_in": "r²SCAN", "starting_structure": "a calculated one from the Alexandria database"}, "ground_state": {"method": "r²SCAN", "program": "our DFT code", "energy_above_hull_meV_per_atom": 42, "magnetic_order": "none"}, "notes_on_the_results": {"notes": ["By Löwdin's projections in our DFT code, Pt's d orbitals hold 9.22 electrons, and dxy + dx²−y² − (dxz + dyz)/2 − dz² is 0.00, with z along the axis of Vzz. These counts move charge from anions to cations, so they compare only between sites with like neighbours, and to about 0.03 electron. A positive imbalance makes Vzz more positive, but uneven p orbitals, which aren't counted, often outweigh it.", "The gradient at Pd and Pt is what is left of large parts that cancel. In our repeats of gradients over 0.3 × 10²¹ V/m² that passed our other checks, our DFT code's and VASP's sizes differed by over a quarter at 3 of 36 sites of Pd.", "At Ba1, Ba2, Ba3 and Pd, a coarser mesh of k-points may change the gradient by up to a quarter, or by 0.04 × 10²¹ V/m² where it is small.", "Where the asymmetry is near 1, Vzz's sign and axis say little."]}, "run_times": {"this_property": ["Our DFT code, r²SCAN single point with electric field gradients (10 atoms, 1,152 k-points): 77 s on 16 vCPUs (Intel Xeon).", "Our DFT code, r²SCAN single point with electric field gradients on a coarser k-mesh as a check (10 atoms, 576 k-points): 4.2 min on 4 vCPUs (Intel Xeon).", "Our DFT code, r²SCAN single point (10 atoms, 240 k-points): 20 s on 16 vCPUs (AMD EPYC).", "Together these used 43 vCPU-minutes."]}}